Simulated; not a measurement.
{"formula": "BaAu2GeSeS3", "space_group": "P1", "property": "effective masses", "method": {"name": "r²SCAN+rVV10 without spin–orbit coupling or phonons, as the bare bands' conductivity masses, averaged over each edge's carriers at 300 K", "program": "The DFT code and BoltzTraP2 26.3.1", "known_error": "In our tests against HSE06 with spin–orbit coupling, r²SCAN's mean masses were 8% off for the electrons of 12 semiconductors and 13% off for the holes of nine, which were mostly too light."}, "notes": ["A carrier's mass is the harmonic mean over directions.", "The distance to the next band is the least at one k-point, among the states within 0.1 eV of the edge.", "Spin–orbit coupling on its heavy atoms can change the masses markedly.", "Coordinates of k are in the reciprocal axes of the conventional cell."], "caution": "The crystal's structure or ground state is in some doubt; see the notes after the results.", "structure": {"cell": {"a": 6.446, "b": 6.433, "c": 6.47, "alpha": 77.91, "beta": 59.81, "gamma": 61.16}, "sites": [["Ba", "1a", 0, 0, 0], ["Au", "1a", 0.4932, 0.3255, 0.6812], ["Au", "1a", 0.5015, 0.6955, 0.3339], ["Ge", "1a", 0.9923, 0.502, 0.512], ["Se", "1a", 0.3791, 0.4968, 0.1607], ["S", "1a", 0.0283, 0.5038, 0.8389], ["S", "1a", 0.6373, 0.8373, 0.5223], ["S", "1a", 0.9596, 0.1734, 0.5017]], "relaxed_in": "r²SCAN+rVV10", "starting_structure": "a calculated one from the Open Quantum Materials Database"}, "values": {"electron_mass_mₑ": 0.33, "electron_masses_by_direction_mₑ": {"at 8° from a": 0.26, "at 7° from [1−1−1]": 0.35, "at 5° from [01−1]": 0.43}, "electron_density_of_states_mass_mₑ": 0.34, "effective_density_of_conduction_states_at_300_K_per_cm3": 4.9e+18, "conduction_bottom_at": "Γ", "distance_to_the_next_conduction_band_eV": 1.48, "hole_mass_mₑ": 0.51, "hole_masses_by_direction_mₑ": {"at 2° from [1−1−1]": 0.31, "at 5° from [01−1]": 0.49, "at 7° from a": 1.7}, "hole_density_of_states_mass_mₑ": 0.64, "effective_density_of_valence_states_at_300_K_per_cm3": 1.3e+19, "valence_top_at": "zone-boundary point k = (0, 0.5, −0.5)", "distance_to_the_next_valence_band_eV": 1.14}, "ground_state": {"method": "r²SCAN+rVV10", "program": "dft", "energy_above_hull_meV_per_atom": 32, "magnetic_order": "none"}, "notes_on_the_results": {"notes": ["The remaining notes are on the crystal's structure and ground state.", "At its size, the gap in r²SCAN+rVV10 is typically 20 to 40% too narrow, by our tests, and can be under half the real one."]}, "run_times": {"this_property": ["r²SCAN+rVV10 single point with band energies, 5 runs (8 atoms, 5×5×5 k-mesh): from 15 s (bands at 172 k-points) to 31 s (bands at 279 k-points) on 16 vCPUs (AMD EPYC), summing to 1.8 min.", "BoltzTraP2, band interpolation and Boltzmann transport (8 atoms, 2 bands, 683 irreducible k-points): 10 s on 4 vCPUs (AMD EPYC).", "Together these used 30 vCPU-minutes."]}}